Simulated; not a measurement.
{"formula": "SrMn2As2", "space_group": "P-3m1", "property": "relaxed structure and ground state", "method": {"name": "optB88-vdW", "program": "VASP 6.6.1", "in_general": "The crystal is relaxed with density functional theory in VASP, a plane-wave PAW code, using optB88-vdW, a nonlocal van der Waals functional, with spin. DFT starts from a learned potential's guess (PET-MAD or PET-OMat) where that lies near the starting structure, and from the starting structure too where the guess goes far. A few collinear magnetic orders are tried wherever a moment survives, and the relaxation keeps the starting symmetry unless such an order lowers it. All this is at 0 K, for perfectly ordered crystals, without zero-point energy, spin–orbit coupling or a Hubbard U. VASP gives the energies, forces and stresses, and our own optimiser moves the atoms and the cell, with the stress corrected for the finite cutoff.", "caveats": ["This functional's exchange is a GGA's, which makes a magnetic insulator's gap far too narrow, or closes it. In our test rev-vdW-DF2 gave NiCl₂ 1.0 eV, where HSE06 gave 4.2."]}, "notes": ["This functional's exchange is a GGA's, which makes a magnetic insulator's gap far too narrow, or closes it. In our test rev-vdW-DF2 gave NiCl₂ 1.0 eV, where HSE06 gave 4.2."], "structure": {"cell": {"a": 4.213, "c": 7.233}, "sites": [["Sr", "1a", 0, 0, 0], ["Mn", "2d", "1/3", "2/3", 0.3889], ["As", "2d", "1/3", "2/3", 0.7254]], "relaxed_in": "optB88-vdW", "starting_structure": "a calculated one from the Materials Project", "before_relaxation": {"space_group": "P-3m1", "cell": {"a": 4.076, "c": 7.351}, "sites": [["Sr", "1a", 0, 0, 0], ["Mn", "2d", "1/3", "2/3", 0.3877], ["As", "2d", "1/3", "2/3", 0.718]]}}, "values": {"volume_Å3_per_atom": 22.24, "density_g_per_cm3": 5.19, "formation_energy_eV_per_atom": -0.623, "band_gap_eV": 0.0, "magnetic_order": "antiferromagnetic", "net_spin_moment_μB_per_formula_unit": 0.0, "largest_atomic_spin_moment_μB": 3.53}, "notes_on_the_results": {"notes": ["Relaxed SrMn₂As₂: space group P-3m1, 5 atoms in the primitive cell, 22.24 Å³ per atom, 5.19 g/cm³", "Neighbours: Sr has 6 As at 3.14 Å [SrAs₆ octahedron, angles 84 to 96°]. Mn has 4 As (1 at 2.43 and 3 at 2.57 Å) and 3 Mn at 2.92 Å [MnAs₄ tetrahedron]. As has 4 Mn (1 at 2.43 and 3 at 2.57 Å) and 3 Sr at 3.14 Å. The shortest Sr–Mn distance is 3.72 Å.", "Formation energy: −0.623 eV per atom, from fcc Sr (space group Fm-3m), antiferromagnetic γ-Mn (space group I4/mmm, not its usual form) and grey As (space group R-3m).", "Magnetism: antiferromagnetic, with no net moment. Spins are opposed in all of the Mn–Mn pairs at 2.92 Å and in none at 4.21 Å. The spins form alternating (001) layers, 1.6 to 5.6 Å apart. The moments within atomic spheres, whose radii are about 0.4 of each atom's shortest bond and so grow with it, are Mn ±3.53 μB.", "This is the lowest state found from 21 collinear starts. On one structure close to the final one, rougher runs with fewer k-points give the states these energies in meV per Mn, by the share of Mn–Mn pairs that are opposed: this order (all at 2.92 Å and all at 6.13 Å), −390; all at 2.92 Å and none at 6.13 Å, −376; 2/3 at 2.92 Å and 2/3 at 6.13 Å, −312; 1/3 at 2.92 Å and 1/3 at 6.13 Å, −179; parallel, 0. With each relaxed and with the full k-points, this state lies 316 meV per Mn below parallel spins. The list leaves out further states, from −34 up.", "Band gap (optB88-vdW): none, as the valence and conduction bands overlap, by at least 0.10 eV. The density of states at the Fermi level, averaged over about 0.1 eV, is 0.20 per eV per atom."]}, "run_times": {"this_calculation": ["The learned potential PET-OMat, first guess at the structure, which DFT may not use (5 atoms): 8 s on 4 vCPUs (Intel Xeon).", "VASP, optB88-vdW single point, 29 runs: from 31 s (5 atoms, 288 k-points, light settings) to 6.5 min (10 atoms, 144 k-points, spin-polarised, light settings) on 16 vCPUs, summing to 71 min.", "The learned potential PET-OMat, finite-difference Hessian to precondition DFT's relaxation, 8 runs: from 8 s to 11 s (both of those: 5 atoms) on 4 vCPUs (AMD EPYC), summing to 78 s.", "VASP, optB88-vdW relaxation, 8 runs (spin-polarised): from 4.0 min (5 atoms, 196 k-points, 4 steps) to 18 min (10 atoms, 120 k-points, 6 steps) on 16 vCPUs, summing to 74 min.", "VASP, optB88-vdW single point with band energies (5 atoms, 576 k-points, bands at 588 k-points, spin-polarised): 8.6 min on 16 vCPUs (AMD EPYC).", "Together these used 41 vCPU-hours."]}}